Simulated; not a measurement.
{"what": "Modifying a surface, as before an etch: added HF, on bare Si₀.₅Ge₀.₅(100), with buckled dimers (p(2×2))", "coverage": "4 HF molecules in the cell, which is 3.3 per nm², or 1/2 for each (1×1) cell of the unreconstructed face", "series": "The coverage changes, through 1, 2, 4, 6 and 8 in the cell.", "method": "Plane-wave PAW DFT in our DFT code, with a smooth cutoff centred on 570 eV, a Γ-centred 3×3 mesh, a dipole correction, and Gaussian smearing of 0.02 eV, extrapolated to zero. Slabs and gases were relaxed in r²SCAN+rVV10. RPBE, rev-vdW-DF2 and HSE06 are single points on the r²SCAN+rVV10 structures and lattice, and of those only rev-vdW-DF2 has dispersion. The cell keeps the untreated lattice, so a modified layer can be strained. Energies have no zero-point, thermal or spin–orbit terms, and none is a barrier. Each slab's energy had a search for lower electronic states, spin-polarised ones included (a lighter one in HSE06). Each gas is the lowest of a few shapes, in each functional's own lowest spin, which needn't be the measured ground state.", "starting_surface": "Ge₂₈H₁₆Si₂₈, over 122.5 Å². The slab was cut from the bulk crystal, with 7 atomic layers and an H-capped back. The lowest 2 layers and their H are held. The alloy is one random arrangement, with each layer half Ge and every dimer Si–Ge, whereas Ge gathers at a real face.", "search": "Basin hopping with short anneals, on the learned potentials PET-MAD-XS and PET-MAD-S (1.6), which have no spin, tried 6,599 structures, with the added atoms on the surface, in its bonds and beneath it. The lowest structures from other starting surfaces, at a neighbouring coverage (after a further search) and with other added elements were also tried here, first on a learned potential. The surface's own atoms could move, but none was added or lost. A structure didn't count if a molecule had come off (but for a hydride that hydrogen bonds hold), if two like added atoms had bonded, if one lay among the held atoms, or if it stood over 6 Å above the starting top. Nor did a plain overlayer beneath which Si and Ge had changed places, though in r²SCAN+rVV10 two such exchanges together lowered the bare face's mean reaction energies with H, F, Cl and Br by 1 to 14% (0.06 to 0.77 eV a cell). DFT calculated 16 of them and relaxed 3, with PET-MAD-S choosing the optimiser's steps. The lowest in this cell needn't be the real surface's form, nor one that it can reach.", "known_errors": "This kind's check against measurements passed for structures, and missed for energies and levels. In r²SCAN+rVV10, 25 bond lengths of adatoms on metals, Si and Ge were off by a mean 1.3% (0.03 Å), and the commonest site was right in all 30 layers, though for I on Ni(100) the lowest structure was a rebuilt one, and not the measured overlayer. It overbound H, O, Cl and I on metals by a mean 12% of the bond to the free atom (0.41 eV in 14 cases, against a mark of 8%), and by 28% in the four with a halogen. On those 14, rev-vdW-DF2 erred by 12% and RPBE by 5%. They take the lowest calculated coverage, which can be below the measured one. In r²SCAN+rVV10, eight changes of a work function, ionisation energy or electron affinity were off by a mean 38% (0.51 eV, against a mark of 25%), and 11 of 12 measured signs were right. The largest error was 87% (2.6 eV), for O on diamond, where the search found a rebuilt layer that the real surface needn't have. No binding energy was checked on a semiconductor. Against nine measured enthalpies of reactions among main-group gases, the bare electronic energies were off by a mean 2% (0.16 eV) in r²SCAN+rVV10, 8% in RPBE, 5% in rev-vdW-DF2 and 2% in HSE06. Against four of tungsten's fluorides, which also lack spin–orbit coupling, r²SCAN+rVV10 overbound by a mean 7% (0.9 eV). Removal energies haven't been checked against measurements, and aren't etch rates. They can jump by several eV between coverages, with how well the hole heals. Of about 1,600 whose remaining atoms another calculation also reached, a fifth were over 10% lower with the rest in its lowest known form. RPBE's removal energies can be far below the others'. In one test each on Si, TiN and HfO₂, relaxing the slabs in RPBE at its own volume raised them by 1, 5 and 19% (up to 0.65 eV), which closed under a fifth of that difference. A second search, twice as hard and from another seed, ended over 0.05 eV a cell above or below the first in 3 of 78 plain overlayers, and in 33 of 76 rebuilt layers. Those 33 differed by a median 3% of the mean reaction energy (0.04 eV), and four by over 10%. On the same structures and one k-point, VASP differed from our DFT code by a mean 0.7% in both 173 reaction energies (0.01 eV) and 100 removal energies (0.03 eV).", "lowest_structure_in_r²SCAN+rVV10": "The added atoms lie on the surface, and break none of its back bonds. Still whole: 0 of the 4 HF.", "reaction_energies_eV (negative is downhill)": [{"reaction": "HF(g) → HF(surface, split or whole)", "mean_from_the_starting_surface": {"r²SCAN+rVV10": -2.74, "RPBE": -2.06, "rev-vdW-DF2": -2.33, "HSE06": -2.54}, "methods_on_its_sign": "they agree", "mean_from_2_to_4_in_the_cell": {"r²SCAN+rVV10": -2.78, "RPBE": -2.04, "rev-vdW-DF2": -2.29, "HSE06": -2.59}}], "taking_off_an_atom": {"about": "The energy to take one atom of the surface into the gas, alone or with ligands from within 5 Å. PET-MAD-S ranked up to 12 unlike atoms that have enough within that reach, mostly with only their own and the nearest others, and DFT relaxed what the easiest of those left behind. That had no further search, so each value is an upper bound on its reaction's energy in this cell. A lone atom was taken from a modified site. Bonds and moves are net changes, since a like atom can drop into the hole. Only these products were tried.", "from_this_surface": [{"leaves_as": "SiF(g)", "its_unpaired_electrons_in_r²SCAN+rVV10": 1, "energy_eV": {"r²SCAN+rVV10": 5.71, "RPBE": 4.54, "rev-vdW-DF2": 5.03, "HSE06": 5.52}, "methods_on_the_sign": "they agree", "bonds_cut": {"Ge–Si": 3}, "its_ligands": "It had 1 of its 1 ligand already.", "atoms_tried": 10, "largest_move_of_the_rest_Å": 1.23}, {"leaves_as": "GeH(g)", "its_unpaired_electrons_in_r²SCAN+rVV10": 1, "energy_eV": {"r²SCAN+rVV10": 5.85, "RPBE": 4.67, "rev-vdW-DF2": 5.21, "HSE06": 5.71}, "methods_on_the_sign": "they agree", "bonds_cut": {"Ge–Ge": 2, "Ge–Si": 1}, "its_ligands": "It had 1 of its 1 ligand already.", "atoms_tried": 10, "largest_move_of_the_rest_Å": 1.39}, {"leaves_as": "GeF₄(g)", "its_unpaired_electrons_in_r²SCAN+rVV10": 0, "energy_eV": {"r²SCAN+rVV10": 9.24, "RPBE": 8.04, "rev-vdW-DF2": 8.73, "HSE06": 9.02}, "methods_on_the_sign": "they agree", "bonds_cut": {"Ge–Ge": 2, "Ge–Si": 1, "Ge–H": 1, "Si–F": 4}, "net_bonds_gained_by_the_rest": {"Ge–H": 1}, "its_ligands": "It had none of its 4 ligands, and took 4 from other atoms.", "atoms_tried": 2, "largest_move_of_the_rest_Å": 1.96, "with_the_rest_in_its_lowest_known_form": {"about": "Another calculation reached a lower structure of the remaining atoms, by taking GeH₄ off the surface with added H (8 in the cell), in another structure of that surface. Getting there from this one may take several hops, which weren't calculated.", "energy_eV": {"r²SCAN+rVV10": 7.41, "RPBE": 5.72, "rev-vdW-DF2": 6.5, "HSE06": 7.12}}}], "from_the_starting_surface": [{"leaves_as": "Si(g)", "its_unpaired_electrons_in_r²SCAN+rVV10": 2, "energy_eV": {"r²SCAN+rVV10": 5.72, "RPBE": 4.77, "rev-vdW-DF2": 5.21, "HSE06": 5.53}, "methods_on_the_sign": "they agree", "bonds_cut": {"Ge–Si": 3}, "atoms_tried": 8, "largest_move_of_the_rest_Å": 0.72}, {"leaves_as": "Ge(g)", "its_unpaired_electrons_in_r²SCAN+rVV10": 2, "energy_eV": {"r²SCAN+rVV10": 5.24, "RPBE": 4.19, "rev-vdW-DF2": 4.74, "HSE06": 4.98}, "methods_on_the_sign": "they agree", "bonds_cut": {"Ge–Ge": 3, "Ge–Si": 1}, "net_bonds_gained_by_the_rest": {"Ge–Si": 1}, "atoms_tried": 8, "largest_move_of_the_rest_Å": 2.6}]}, "the_modified_layer": {"about": "All in r²SCAN+rVV10, as means over each group. For the surface's own atoms, two numbers are the values before and after the modification. Bonds are judged by distance. A back bond joins two of the starting surface's atoms, other than H and terminal groups, and counts as broken once it's 25% longer or another atom has gone into it. ICOHP (more negative for a stronger covalent bond, and not a bond energy) and the bond order ICOBI come from our DFT code's own, still provisional projection, and compare only between bonds of the same elements. Bader's charges are left out where their basins are in doubt. Löwdin's depend on the projection, and show only trends.", "added_atoms": [{"atoms": "4 F, bonded to 1 Si", "height_over_those_Å": 1.5, "Bader_charge_e": -0.88, "Löwdin_charge_e": -0.47, "F–Si": {"length_Å": 1.609, "ICOHP_eV": -8.07, "ICOBI": 0.66}}, {"atoms": "4 H, bonded to 1 Ge", "height_over_those_Å": 1.44, "Bader_charge_e": -0.28, "Löwdin_charge_e": 0.01, "H–Ge": {"length_Å": 1.533, "ICOHP_eV": -6.11, "ICOBI": 0.94}}], "lowest_and_highest_added_atom_over_the_starting_top_Å": [1.02, 1.08], "mean_distance_to_the_nearest_like_added_atom_Å": {"H": 5.1, "F": 5.21}, "the_surface's_atoms": [{"atoms": "4 Ge, bonded to 1 H of the added atoms", "rise_Å": -0.36, "Bader_charge_e": [0.03, 0.15], "change_of_Löwdin_charge_e": 0.16, "back_bonds_an_atom": {"before": 3.0, "kept": 3.0}, "kept_back_bonds": {"to": "Ge, Si", "length_Å": [2.488, 2.431], "ICOHP_eV": [-4.74, -5.2], "ICOBI": [0.896, 0.898]}}, {"atoms": "4 Si, bonded to 1 F of the added atoms", "rise_Å": 0.45, "Bader_charge_e": [0.03, 1.03], "change_of_Löwdin_charge_e": 0.48, "back_bonds_an_atom": {"before": 3.0, "kept": 3.0}, "kept_back_bonds": {"to": "Ge, Si", "length_Å": [2.382, 2.399], "ICOHP_eV": [-5.56, -5.45], "ICOBI": [0.984, 0.883]}}], "broken_back_bonds_in_the_cell": 0}, "levels_eV": {"about": "The edges are the highest filled and lowest empty levels on the mesh, from the vacuum over the top face. The whole slab's are often states of its untreated back, so the upper half's take only levels with a third or more of their weight above about the starting slab's middle, and can jump by 1 eV or more as a level crosses that share. They are a thin slab's, which may be surface states, and aren't the bulk's ionisation energy or electron affinity.", "edges": {"r²SCAN+rVV10": {"before": {"whole_slab": [-5.28, -4.82], "upper_half": [-5.28, -4.82]}, "after": {"whole_slab": [-5.71, -4.39], "upper_half": [-5.71, -4.39]}}, "HSE06": {"before": {"whole_slab": [-5.42, -4.61], "upper_half": [-5.42, -4.61]}, "after": {"whole_slab": [-5.97, -4.25], "upper_half": [-5.97, -4.25]}}}, "rise_of_the_vacuum_level_over_the_held_atoms'_potential": {"r²SCAN+rVV10": 0.38, "RPBE": 0.47, "rev-vdW-DF2": 0.49, "HSE06": 0.49}}, "other_structures": {"others_that_r²SCAN+rVV10_relaxed_to_within_0.01_to_0.2_eV_a_cell": 1, "some_with_other_sites_or_bonds (which needn't be the next lowest)": [{"r²SCAN+rVV10_energy_above_this_one_eV_a_cell": 0.01, "added_atoms": "4 F bonded to 1 Si; 4 H bonded to 1 Ge. Broken bonds of the surface's own: 4. New ones: 4."}]}, "structure": {"about": "Relaxed in r²SCAN+rVV10, in Cartesian Å, and without its 48 deepest atoms.", "cell": [[11.067, 0.0, 0.0], [0.0, 11.067, 0.0], [0.0, 0.0, 29.0]], "added": ["F 10.88 5.63 12.62", "H 8.18 2.99 12.61", "F 5.70 5.53 12.60", "H 2.83 2.51 12.59", "F 5.37 0.01 12.59", "H 2.66 8.54 12.58", "H 8.38 8.14 12.56", "F 0.14 11.04 12.55"], "others": ["Ge 7.78 3.32 11.17", "Ge 3.25 2.18 11.16", "Ge 2.27 8.88 11.13", "Ge 8.79 7.79 11.13", "Si 10.52 6.06 11.12", "Si 6.07 5.07 11.10", "Si 4.99 0.46 11.09", "Si 0.51 10.59 11.05", "Ge 4.21 4.08 9.96", "Ge 6.84 1.43 9.94", "Ge 1.30 6.98 9.93", "Si 9.76 9.61 9.92", "Ge 9.64 4.23 9.86", "Si 6.99 6.85 9.84", "Si 4.08 9.76 9.84", "Si 1.45 1.30 9.82", "Si 5.54 8.31 8.63", "Ge 8.34 11.06 8.63", "Ge 2.73 5.49 8.61", "Si 0.04 2.77 8.57", "Ge 5.54 2.78 8.38", "Ge 11.05 8.32 8.37", "Si 8.28 5.54 8.36", "Si 2.77 11.06 8.36"]}, "beyond_DFT": {"method": "The RPA is exact exchange and the random-phase approximation's correlation on PBEsol's orbitals, in our DFT code, as single points without spin on the r²SCAN+rVV10 structures, and rSE adds renormalised single excitations. The slabs have one shifted k-point, or 2×2 where that needed a large correction, and 10 Å or more of vacuum, and the response a cutoff of 200 eV, with our DFT code's own corrections for the mesh and that cutoff. A 2×2 mesh moved three such energies by at most 2%, and six with large corrections by 1 to 22% (about 0.02 eV at most). 400 eV moved three on Si(100) by about 1%. These values haven't been checked against measurements.", "k_mesh": "1×1", "reaction": "HF(g) → HF(surface, split or whole)", "mean_from_the_starting_surface_eV": {"RPA": -2.53, "RPA+rSE": -2.78}}, "run_times": ["r²SCAN+rVV10 relaxation of the starting surface in our DFT code, with other functionals' single points (72 atoms): 2,432 s on 16 vCPUs (Intel Xeon).", "r²SCAN+rVV10 relaxations of a gas in our DFT code, with other functionals' single points, 6 runs (1 to 5 atoms): 71 to 1,851 s each on 8 vCPUs (AMD EPYC).", "relaxations with the treatment undone, on the learned potential PET-MAD-S (1.6): 25 s on 16 vCPUs (Intel Xeon 6975P-C).", "r²SCAN+rVV10 relaxations of the surfaces that products leave behind, in our DFT code, with other functionals' single points, 2 runs (71 to 78 atoms): 6,464 to 9,837 s each on 16 vCPUs (AMD EPYC).", "HSE06 single points in our DFT code, from r²SCAN+rVV10's states, 2 runs (71 to 78 atoms): 4,249 to 9,174 s each on 32 vCPUs (AMD EPYC 9755, Intel Xeon).", "basin hopping on the learned potentials PET-MAD-XS and PET-MAD-S (1.6), 3 runs (80 atoms): 1,164 to 1,260 s each on 16 vCPUs (AMD EPYC, Intel Xeon).", "r²SCAN+rVV10 relaxations of a coverage's candidates in our DFT code, with other functionals' single points (80 atoms): 2,594 s on 16 vCPUs (Intel Xeon).", "relaxations with a learned potential, and not DFT, 2 runs (80 atoms): 1 s each on one shared H100.", "a look for atoms to remove, on the learned potential PET-MAD-S (1.6): 61 s on 16 vCPUs (AMD EPYC).", "the RPA on PBEsol's orbitals, in our DFT code, 2 runs (72 to 80 atoms): 51 to 55 s each on one H100.", "the RPA on PBEsol's orbitals, in our DFT code (2 atoms): 10 s on one H200."]}